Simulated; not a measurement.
{"formula": "Ba3O2(PO4)", "space_group": "Cm", "property": "band gap", "method": {"name": "HSE06, without phonons or spin–orbit coupling", "program": "dft", "known_error": "We have no test on such magnets, and in our tests on 44 magnetic insulators of 3d metals HSE06 missed the measured gap by 0.7 eV on average."}, "notes": ["Whether the gap is direct is judged in the zone of the magnetic cell, which is twice as large as the crystal's primitive cell and folds its bands.", "The remaining notes are on the crystal's structure and ground state.", "r²SCAN can choose the wrong magnetic order, or give one to a crystal that really has none."], "caution": "The crystal's structure or ground state is in some doubt; see the notes after the results.", "values": {"band_gap_eV": 2.41, "gap_type": "direct", "least_direct_gap_eV": 2.41, "sizes_of_the_largest_moments_within_atomic_spheres_μB": {"O": 0.5}}, "structure": {"cell": {"a": 13.269, "b": 10.46, "c": 5.514, "beta": 90.54}, "sites": [["Ba", "2a", 0, 0, 0], ["Ba", "2a", 0.2146, 0, 0.5056], ["Ba", "4b", 0.0029, 0.3059, 0.4736], ["Ba", "4b", 0.2311, 0.3041, 0.9773], ["P", "2a", 0.4147, 0, 0.9303], ["P", "2a", 0.8108, 0, 0.4425], ["O", "2a", 0.4065, 0, 0.2103], ["O", "2a", 0.5258, 0, 0.8457], ["O", "2a", 0.7006, 0, 0.3462], ["O", "2a", 0.8149, 0, 0.7223], ["O", "4b", 0.1048, 0.1637, 0.757], ["O", "4b", 0.1172, 0.1618, 0.2162], ["O", "4b", 0.3616, 0.1206, 0.8239], ["O", "4b", 0.3652, 0.3789, 0.3453]], "relaxed_in": "r²SCAN", "starting_structure": "a calculated one from the Alexandria database"}, "ground_state": {"method": "r²SCAN", "program": "dft", "energy_above_hull_meV_per_atom": 115, "band_gap_eV": 1.46, "magnetic_order": "antiferromagnetic"}, "notes_on_the_results": {"notes": ["The remaining notes are on the crystal's structure and ground state.", "The crystal's relaxation began in space group Cmc2_1 with 20 atoms in the primitive cell, and didn't keep that symmetry.", "Against the structure on which the magnetic orders were first compared, the lowest one's relaxation strains the crystal by up to 1.1% and shifts atoms by up to 0.12 Å."]}, "run_times": {"this_property": ["HSE06 single point with band energies (40 atoms, 8 k-points, bands at 5 k-points, spin-polarised): 92 s on 32 vCPUs (AMD EPYC)."]}}